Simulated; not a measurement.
{"formula": "ZnGa6Al", "space_group": "Amm2", "property": "Bader charges", "method": {"name": "r²SCAN, with Bader's analysis of the density", "program": "our DFT code", "known_error": "In our tests on over 100 crystals, our DFT code's and VASP's mean charges of an element differed by 0.01 e in the median, and by about 0.3 e at most, in perchlorates, where our DFT code's match a calculation with all the electrons."}, "notes": ["Sites are numbered by element in the order of the structure's list, and are given only where an element's atoms differ by 0.05 e or more.", "A Bader charge is not an oxidation state: in a salt it's usually smaller, and in an alloy it also counts how the atoms share the space.", "Our own script averages the atoms' charges, and gives any maximum of the density on a bond between two like atoms of a non-metal or metalloid to those atoms.", "Electrons between the atoms, as in an electride, count as an atom's unless the density has a maximum there."], "caution": "The crystal's structure or ground state is in some doubt; see the notes after the results.", "structure": {"cell": {"a": 3.138, "b": 5.602, "c": 15.979}, "sites": [["Zn", "2a", 0, 0, 0], ["Ga", "2b", 0.5, 0, 0.1332], ["Ga", "2b", 0.5, 0, 0.6388], ["Ga", "4d", 0, 0.2469, 0.2529], ["Ga", "4e", 0.5, 0.2534, 0.3898], ["Al", "2a", 0, 0, 0.5017]], "relaxed_in": "r²SCAN", "starting_structure": "a calculated one from the Alexandria database"}, "values": {"mean_charges_e": {"Zn": -0.08, "Ga": -0.12, "Al": 0.82}, "charges_of_unlike_sites_e": {"Ga1": 0.0, "Ga2": -0.34, "Ga3": 0.01, "Ga4": -0.21}, "mean_basin_volumes_Å3": {"Zn": 16.5, "Ga": 18.4, "Al": 13.7}}, "ground_state": {"method": "r²SCAN", "program": "our DFT code", "energy_above_hull_meV_per_atom": 84, "magnetic_order": "none"}, "notes_on_the_results": {"notes": ["The remaining notes are on the crystal's structure and ground state.", "The crystal's relaxation moved far from the starting structure."]}, "run_times": {"this_property": ["Our DFT code, r²SCAN single point with Bader charges (8 atoms, 594 k-points): 38 s on 4 vCPUs (AMD EPYC)."]}}